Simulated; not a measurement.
{"formula": "Ti2N", "space_group": "P4_2/mnm", "property": "thermal expansion", "method": {"name": "the quasi-harmonic approximation to first order (Grüneisen's relation), by finite displacements in r²SCAN", "program": "The DFT code for the forces and stresses, with our own scripts for the phonons and their sums", "known_error": "In our test of r²SCAN on 24 metals, mostly elements, the mean coefficient near 300 K was typically 10% from the measured one, and nine in ten were within 27%, while along an axis r²SCAN and PBEsol differed by up to 7 × 10⁻⁶/K in seven metals, and by 17 in a layered one."}, "notes": ["The phonons are frozen waves at 3 special wavevectors, in supercells of up to 24 atoms, with the crystal pulled and pushed by up to 0.8%.", "The modes and the stiffness are kept as at 0 K, so above 300 K a real crystal's coefficient usually rises further than these do.", "The full quasi-harmonic approximation, which lets the crystal soften as it swells and here, as a simplification, takes each frequency as a straight line in the strain, is no surer than the first order.", "The listed modes are at the volume of 0 K, and their Grüneisen parameters are for pressure from all sides. A single mode's is less sure than a group's, above all at a low frequency.", "In a metal the axes are much less sure than their mean.", "Left out are defects, melting and other changes of phase, and any anharmonicity beyond the modes' shift with strain.", "A mean coefficient is over the directions, and at one temperature unless a range is named. The bulk moduli are Reuss's bound. Those at 0 and 300 K are the static lattice's at those temperatures' volumes, so they have only the softening that comes from swelling. The modes are grouped by frequency, and their Grüneisen parameters are weighted by heat capacity. Those, the thermal pressures and any compliances are at the volume of 0 K with zero-point motion, and the mean coefficient is the thermal pressure over three times the modulus there.", "Wavevectors q are in the reciprocal axes of the conventional cell."], "values": {"mean_linear_expansion_at_300_K_1e-6_per_K": 5.7, "expansion_by_axis_at_300_K_1e-6_per_K": {"a": 5.6, "b": 5.6, "c": 6.0}, "thermal_pressure_by_axis_at_300_K_MPa_per_K": {"a": 3.5, "b": 3.5, "c": 3.9}, "compliances_at_0_K_per_TPa": {"S11 + S12": 2.18, "S13": -0.52, "S33": 2.46}, "mean_linear_expansion_by_temperature_1e-6_per_K": {"100 K": 1.7, "200 K": 4.3, "300 K": 5.7, "400 K": 6.5, "500 K": 6.9, "700 K": 7.4, "1000 K": 7.7, "1300 K": 7.9}, "mean_linear_expansion_from_300_to_1000_K_1e-6_per_K": 7.1, "fully_quasi_harmonic_expansion_at_300_K_1e-6_per_K": 5.9, "electrons_part_of_expansion_1e-6_per_K": 0.1, "mean_gruneisen_parameter_at_300_K": 1.38, "mean_frequency_by_third_of_the_modes_cm-1": {"lowest": 201, "middle": 297, "highest": 572}, "gruneisen_parameter_by_third_of_the_modes": {"lowest": 1.1, "middle": 1.4, "highest": 1.8}, "part_of_mean_expansion_by_third_of_the_modes_1e-6_per_K": {"lowest": 1.8, "middle": 2.1, "highest": 1.8}, "thermal_pressure_at_300_K_MPa_per_K": 3.6, "zero_point_swelling_percent_of_volume": 0.64, "volume_at_300_K_Å3_per_atom": 12.38, "density_at_300_K_g_per_cm3": 4.91, "static_bulk_modulus_GPa": 216, "bulk_modulus_at_0_K_GPa": 211, "bulk_modulus_at_300_K_GPa": 209, "heat_capacity_at_constant_pressure_at_300_K_J_per_K_mol_atoms": 19.8, "specific_heat_at_300_K_J_per_g_K": 0.54, "electrons_part_of_heat_capacity_J_per_K_mol_atoms": 0.3, "calculated_wavevectors": [{"at": "q = (1/4, 1/4, 0)", "percent_of_zone": 25.0, "modes_as_cm-1_and_gruneisen_parameter": [[96, 0.5], [125, 0.9], [153, 0.5], [177, 1.54], [227, 1.07], [253, 1.42], [253, 1.72], [257, 1.95], [269, 1.05], [275, 1.32], [301, 1.41], [378, 1.78], [516, 1.72], [524, 1.64], [590, 2.1], [601, 1.64], [602, 2.07], [621, 1.62]]}, {"at": "q = (1/4, 1/4, 1/4)", "percent_of_zone": 50.0, "modes_as_cm-1_and_gruneisen_parameter": [[157, 0.8], [172, 0.94], [181, 0.71], [236, 1.41], [240, 1.25], [243, 1.26], [260, 1.74], [267, 1.73], [276, 0.75], [290, 1.62], [315, 1.29], [384, 1.54], [532, 1.72], [532, 1.72], [583, 2.07], [585, 1.81], [599, 1.89], [603, 1.72]]}, {"at": "q = (1/4, 1/4, 1/2)", "percent_of_zone": 25.0, "modes_as_cm-1_and_gruneisen_parameter": [[186, 0.86], [196, 0.99], [217, 0.93], [234, 0.87], [256, 2.29], [260, 1.15], [264, 1.38], [279, 0.99], [286, 1.56], [292, 0.68], [336, 1.83], [360, 1.42], [525, 1.76], [535, 1.73], [574, 2.13], [578, 2.15], [598, 1.67], [603, 1.6]]}]}, "measured": ["Measured: density 4.91 g/cm³ (X-ray density).", "Measured: density 4.913 g/cm³ (X-ray density).", "Measured: volume 12.37 Å³/atom (diffraction)."], "structure": {"cell": {"a": 4.935, "c": 3.022}, "sites": [["Ti", "4f", 0.2968, 0.2968, 0], ["N", "2a", 0, 0, 0]], "relaxed_in": "r²SCAN", "starting_structure": "a measured one from the Crystallography Open Database"}, "ground_state": {"method": "r²SCAN", "program": "dft", "energy_above_hull_meV_per_atom": 0, "magnetic_order": "none"}, "notes_on_the_results": {"notes": ["As a check, a set that samples the zone more coarsely (4 special wavevectors, in supercells of up to 12 atoms) gives a mean coefficient of 5.8 × 10⁻⁶/K and a mean Grüneisen parameter of 1.39. Along an axis the two sets' coefficients differ by up to 0.2 × 10⁻⁶/K. Both sets were chosen by the learned potential PET-MAD, which gives 5.2 × 10⁻⁶/K for the mean coefficient, on a structure that the potential relaxed and DFT didn't.", "In the coarser set of wavevectors, the Grüneisen parameters of the groups of modes differ by up to 0.09, and their mean frequencies by up to 1%.", "No mode at these wavevectors has a negative Grüneisen parameter.", "In DFT the crystal has no imaginary mode at the wavevectors that were calculated for these numbers, near the volume that zero-point motion gives it. The electrons are smeared by 0.25 eV, which can hide an instability that comes from states near the Fermi level. The crystal is stable throughout the zone in the learned potential PET-MAD, on a structure that the potential relaxed and DFT didn't. But in the learned potentials PET-OMAD and PET-OMat, which relax the structure in place of DFT, the crystal has imaginary modes of 228i and 169i cm⁻¹ at rest or under a slight strain. None of the distortions that DFT tried, frozen in with nothing relaxed, lowers its energy noticeably. If it has a very soft mode after all, so few wavevectors miss what that adds.", "A separate calculation of its harmonic spectrum, by frozen waves, found no imaginary mode at its own wavevectors."]}, "run_times": {"this_property": ["The learned potential PET-OMAD, relaxation, and quasi-harmonic phonons in supercells (6-atom unit cell): 2.0 min on 4 vCPUs (AMD EPYC).", "The learned potential PET-MAD, relaxation, and quasi-harmonic phonons in supercells (6-atom unit cell): 2.6 min on 4 vCPUs (AMD EPYC).", "The learned potential PET-OMat, relaxation, and quasi-harmonic phonons in supercells (6-atom unit cell): 2.1 min on 4 vCPUs (AMD EPYC).", "The learned potential PET-MAD, search for soft phonons and shears in small supercells, with nothing relaxed (6-atom unit cell, 23 irreducible q-points): 52 s on 4 vCPUs (AMD EPYC).", "The learned potential PET-OMat, search for soft phonons and shears in small supercells, with nothing relaxed (6-atom unit cell, 23 irreducible q-points): 43 s on 4 vCPUs (AMD EPYC).", "r²SCAN single point, 17 runs: from 11 s (6 atoms, 1,100 k-points) to 31 s (24 atoms, 312 k-points) on 4 vCPUs, summing to 4.4 min.", "r²SCAN single point, 91 runs: from 12 s (12 atoms, 216 k-points) to 44 s (24 atoms, 100 k-points) on 16 vCPUs (AMD EPYC), summing to 36 min.", "Together these used 10 vCPU-hours."]}}